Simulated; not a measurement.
{"material": "amorphous Hf₃₄Al₃₁Si₂₉La₆ oxynitride with 13% N", "nominal_atomic_percent": {"Al": 11.46, "Hf": 12.57, "La": 2.22, "N": 8.19, "O": 54.83, "Si": 10.72}, "how_its_cells_were_made": "The learned potential PET-MAD-S 1.6 cooled 6 melts of about 100 atoms (starting temperature 4100 to 4500 K) at 90 to 98 K/ps, with its pressure corrected to DFT's, to 45% of their starting temperature, and then to 300 K in a few ps. VASP, in r²SCAN+rVV10 without spin, then relaxed each glass's atoms and volume at 0 K. Springs kept the hot anions from pairing. So fast a quench leaves more disorder than a real glass has, and the composition may really crystallise or unmix.", "cell": "Number 3 of 6. One cell's values scatter about the glass's.", "atoms_in_the_cell": {"Al": 11, "Hf": 13, "La": 2, "N": 9, "O": 54, "Si": 11}, "structure": {"method": "A learned potential's quench, last relaxed in r²SCAN+rVV10 by our DFT code.", "cubic_cell_side_angstrom": 10.587, "positions_angstrom": {"Al": [[4.35, 5.0, 6.16], [5.78, 4.17, 3.22], [3.63, 3.31, 1.61], [0.73, 4.36, 2.94], [7.15, 1.0, 7.78], [7.91, 9.32, 1.39], [7.05, 5.15, 5.48], [6.57, 1.51, 1.83], [10.18, 10.12, 7.46], [3.65, 4.76, 9.15], [3.12, 5.02, 3.73]], "Hf": [[9.56, 7.71, 9.96], [6.31, 7.32, 9.44], [10.48, 1.86, 4.42], [9.3, 5.09, 7.77], [1.32, 3.92, 6.56], [4.31, 9.47, 7.74], [3.1, 7.99, 3.96], [0.14, 7.05, 2.24], [2.13, 1.79, 9.97], [7.6, 4.97, 0.78], [1.28, 7.04, 7.62], [3.03, 8.06, 10.44], [0.78, 10.03, 1.61]], "La": [[9.07, 1.86, 10.22], [4.45, 1.82, 4.84]], "N": [[1.18, 8.73, 3.31], [5.61, 4.13, 5.04], [6.99, 7.04, 5.22], [5.28, 0.36, 1.06], [4.87, 8.83, 9.82], [4.41, 4.97, 2.28], [3.92, 6.23, 10.28], [0.22, 6.0, 9.19], [7.42, 4.78, 2.82]], "O": [[0.68, 5.12, 1.24], [0.73, 3.24, 10.13], [2.37, 2.52, 7.95], [9.72, 3.19, 2.89], [2.92, 1.58, 1.36], [3.91, 7.6, 2.01], [1.51, 7.96, 5.71], [6.16, 8.49, 7.56], [3.76, 10.46, 3.43], [9.1, 6.46, 0.93], [3.56, 0.38, 9.4], [1.03, 7.89, 0.46], [10.22, 3.38, 7.58], [0.37, 0.78, 2.94], [8.61, 4.44, 5.19], [9.96, 5.58, 3.33], [7.14, 2.6, 8.53], [9.67, 8.93, 1.35], [2.75, 8.28, 8.37], [6.22, 6.59, 0.9], [5.09, 2.6, 2.55], [7.69, 9.63, 5.14], [10.41, 8.49, 8.17], [6.65, 1.06, 3.61], [7.24, 2.92, 0.87], [1.83, 6.18, 3.26], [2.56, 5.32, 7.75], [4.5, 8.62, 5.72], [3.42, 3.47, 10.38], [7.65, 8.6, 10.36], [0.59, 3.78, 4.7], [6.36, 4.97, 9.63], [8.76, 0.38, 8.09], [7.29, 4.78, 7.24], [9.53, 7.95, 4.34], [8.21, 6.73, 8.78], [7.97, 0.47, 1.25], [3.83, 6.31, 4.78], [5.12, 6.34, 7.06], [2.34, 3.61, 2.83], [4.79, 3.97, 7.88], [3.45, 0.39, 6.66], [5.91, 0.28, 8.74], [6.4, 0.98, 6.18], [1.06, 0.35, 8.02], [7.4, 8.48, 2.82], [0.56, 0.65, 0.03], [1.49, 1.76, 5.74], [10.5, 10.03, 5.68], [2.78, 9.73, 1.11], [3.06, 4.02, 5.39], [8.74, 1.49, 5.18], [0.16, 5.74, 6.54], [9.11, 4.31, 10.06]], "Si": [[4.63, 6.29, 1.28], [7.87, 8.22, 4.33], [3.78, 0.24, 1.86], [0.34, 8.73, 4.8], [8.84, 4.44, 3.6], [0.14, 4.74, 10.34], [7.42, 0.62, 4.94], [5.74, 7.6, 6.22], [6.36, 4.0, 8.33], [5.04, 10.5, 10.07], [2.09, 1.15, 7.1]]}}, "density": {"method": "The volume that VASP's r²SCAN+rVV10 gave after the learned potential's quench.", "known_error": "It was 4% from the measured density (root mean square) in 45 oxide glasses and dense films.", "g_per_cm3": 5.87}, "thermal_conductivity": {"method": "Calculated by the harmonic theory of Allen and Feldman, in r²SCAN+rVV10 without spin, by our plane-wave PAW DFT code. That relaxed the cell's atoms again at its volume, to 0.003 eV/Å, and found its force constants by perturbation theory, at 500 eV and Γ. They were interpolated to 4×4×4 wavevectors, with the long-ranged forces of the Born charges. A mode's diffusivity sums its couplings to the others by the heat flux, and we gave that sum's delta function a Gaussian's standard deviation of 1.4 meV, which is four spacings of the lower half of the modes. The modes have Bose–Einstein statistics, and the structure is frozen at every temperature. Anharmonicity, the long free paths of sound waves, any electrons' heat and a film's interfaces are left out.", "known_error": "It usually reads low, and it failed its check on films. For about 55 bulk oxide glasses at room temperature, it gave a median 0.8 of the measured value, and 0.65 to 1.1 for eight in ten. About a quarter of those were measured as diffusivities, which we multiplied by our own heat capacities. For 19 oxide and nitride films the median was 0.8 too, but that range was 0.5 to 1.6, and it predicted the changes between one laboratory's films no better than assuming none. In–Zn and In–Ga–Zn oxides read 0.45 to 0.75, and no oxide of Hf or Zr could be checked. Other temperatures are nearly unchecked, and the cold values can be much lower still, as Si₃N₄'s was at 100 K.", "at_300_k_w_per_m_k": 0.819, "along_x_y_and_z_at_300_k_w_per_m_k": [0.823, 0.806, 0.827], "by_temperature_w_per_m_k": {"100 K": 0.348, "150 K": 0.518, "200 K": 0.649, "250 K": 0.747, "300 K": 0.819, "400 K": 0.914, "500 K": 0.969, "600 K": 1.0}}, "dielectric_response": {"method": "Perturbation theory in r²SCAN+rVV10 by our DFT code, on a shifted 2×2×2 mesh, with the ions' part from the harmonic modes at Γ. One soft mode can dominate that part in a cell.", "known_error": "These weren't themselves checked against measurements. In 356 oxide cells both constants were a median 2% above those of a method in VASP, whose static constant erred by about 25% against measured oxides. That one was 1.6 to 1.8 times too high for five of nine films with much La or Zr, and only 0.4 to 0.6 of the four highest measured constants, those of Nb₂O₅, SrTa₂O₆, LaLuO₃ and a bismuth borate.", "electronic_dielectric_constant": 3.67, "static_dielectric_constant": 15.1, "mean_born_charges_e": {"Al": 2.92, "Hf": 4.76, "La": 4.15, "N": -2.48, "O": -2.14, "Si": 3.26}}, "run_times": ["r²SCAN+rVV10 relaxation, perturbation theory with a field and Allen–Feldman sums in our DFT code (100 atoms): 581 s on 16 vCPUs (AMD EPYC)."]}